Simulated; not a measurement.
{"formula": "ScMnPd2", "space_group": "Fm-3m", "property": "plasma frequency and Fermi velocity", "method": {"name": "r²SCAN", "program": "The DFT code and BoltzTraP2 26.3.1", "known_error": "In our tests on 28 metals, its plasma frequencies missed the measured ones by 13% in the median and were mostly too high, most of all in the magnets Fe and FeSn, at 1.7 and 2.6 times the measured."}, "notes": ["BoltzTraP2 interpolated the bands from 120 irreducible k-points. The sums over the Fermi surface are at 300 K, without spin–orbit coupling. The plasma frequency is Drude's, unscreened. All electrons are taken to have one mean free path λ, which isn't calculated. Correlations that make electrons heavier are left out.", "These are the figures of the magnetic order that is given, and can change much with that order.", "The remaining notes are on the crystal's structure and ground state.", "r²SCAN can give a metal moments that are too large, or that the real one lacks, and can choose the wrong order."], "structure": {"cell": {"a": 6.404}, "sites": [["Sc", "4a", 0, 0, 0], ["Mn", "4b", 0.5, 0.5, 0.5], ["Pd", "8c", 0.25, 0.25, 0.25]], "relaxed_in": "r²SCAN", "starting_structure": "a calculated one from the Alexandria database"}, "values": {"plasma_frequency_eV": 6.66, "rms_fermi_velocity_1e5_m_per_s": 7.27, "resistivity_times_mean_free_path_1e-16_ohm_m2": 8.23, "spin_polarisation_of_current_percent": -3}, "ground_state": {"method": "r²SCAN", "program": "dft", "energy_above_hull_meV_per_atom": 14, "magnetic_order": "ferromagnetic"}, "notes_on_the_results": {"notes": ["The mean plasma frequency is 4.64 eV for the majority spin and 4.77 eV for the minority spin, which add in squares. In these sums the two spins have 0.25 and 0.27 states per eV and atom, with root-mean-square velocities of 7.29 and 7.24 × 10⁵ m/s. With one relaxation time, the current's spin polarisation is 3%, in favour of the minority spin."]}, "run_times": {"this_property": ["r²SCAN single point with band energies, 2 runs (4 atoms, 3,456 k-points, spin-polarised): 14 s (bands at 47 k-points) and 20 s (bands at 120 k-points) on 4 vCPUs (AMD EPYC).", "r²SCAN single point with band energies (4 atoms, 3,456 k-points, bands at 320 k-points, spin-polarised): 12 s on 16 vCPUs (AMD EPYC).", "BoltzTraP2, band interpolation and Boltzmann transport, 2 runs (4 atoms, 8 bands): 21 s (120 irreducible k-points) and 26 s (47 irreducible k-points) on 4 vCPUs (Intel Xeon).", "Together these used 8.6 vCPU-minutes."]}}